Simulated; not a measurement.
{"formula": "Mg6IrPt5", "space_group": "P2/m", "property": "Mössbauer parameters", "of": {"nucleus": "193Ir"}, "method": {"name": "r²SCAN", "program": "dft", "known_error": "These runs use's own PAW data, which differ from the ground state's."}, "notes": ["Spin–orbit coupling is left out, which can move the gradients at and beside Ir and Pt. In our tests it moved some heavy elements' by next to nothing, and Bi's in Bi₂Se₃ by over half."], "structure": {"cell": {"a": 4.483, "b": 6.099, "c": 6.918, "beta": 104.32}, "sites": [["Mg", "2i", 0, 0.2482, 0], ["Mg", "4o", 0.3361, 0.2483, 0.6697], ["Ir", "1d", 0.5, 0, 0], ["Pt", "1e", 0.5, 0.5, 0], ["Pt", "2m", 0.165, 0, 0.3333], ["Pt", "2n", 0.1667, 0.5, 0.336]], "relaxed_in": "r²SCAN", "starting_structure": "a calculated one from the Alexandria database"}, "values": {"sites": {"Ir": {"isomer_shift_mm_per_s": -0.38, "quadrupole_splitting_mm_per_s": 2.42, "Vzz_1e21_V_per_m2": 15.6, "asymmetry": 0.23, "Vzz_axis": "at 53° to its shortest bond (to Mg)"}}}, "ground_state": {"method": "r²SCAN", "program": "dft", "energy_above_hull_meV_per_atom": 17, "magnetic_order": "none"}, "notes_on_the_results": {"notes": ["The parameters are for atoms at rest. Velocities are for the γ ray of 73 keV. The splitting has the sign of eQVzz, for the ground level's tabulated quadrupole moment Q of +751 mb (Stone, IAEA, INDC(NDS)-0833, 2021).", "At Ir, a coarser mesh of k-points changes the quadrupole splitting by 0.14 mm/s.", "By Löwdin's projections in the DFT code, Ir's d orbitals hold 8.67 electrons, and dxy + dx²−y² − (dxz + dyz)/2 − dz² is −0.03, with z along the axis of Vzz. These counts move charge from anions to cations, so they compare only between sites with like neighbours, and to about 0.03 electron. A positive imbalance makes Vzz more positive, but uneven p orbitals, which aren't counted, often outweigh it.", "The isomer shift is against Ir metal, from the density at the nucleus by a straight line that is fitted to the measured shifts of 7 sites. So few sites make the known error itself unsure, and five of them are complex ions, which we calculated in salts of our own choice."]}, "run_times": {"this_property": ["r²SCAN single point with electric field gradients (12 atoms, 980 k-points): 74 s on 4 vCPUs (Intel Xeon).", "r²SCAN single point with electric field gradients on a coarser k-mesh as a check (12 atoms, 480 k-points): 36 s on 4 vCPUs (Intel Xeon).", "r²SCAN single point (12 atoms, 504 k-points): 19 s on 16 vCPUs (AMD EPYC).", "Together these used 12 vCPU-minutes."]}}